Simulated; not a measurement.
{"formula": "YNbO2(TeO3)2", "space_group": "Cmce", "property": "lattice thermal conductivity", "of": {"temperature_K": 300}, "method": {"name": "harmonic phonons by finite displacements in r²SCAN", "program": "Our DFT code for the forces and phonopy 4.13 for the interpolation, with our own scripts for the force constants and sums", "known_error": "In our tests of r²SCAN, 11 of 136 crystals with a measured structure had an imaginary mode, and in 7 crystals whose lowest mode was at 20i to 73i cm⁻¹, VASP's lay within 9 cm⁻¹ of it."}, "notes": ["The values leave out spin–orbit coupling.", "The remaining notes are on the crystal's structure and ground state.", "The gap in r²SCAN is typically 20 to 30% too narrow, by our tests."], "structure": {"cell": {"a": 7.616, "b": 8.015, "c": 21.968}, "sites": [["Y", "8d", 0.2476, 0, 0], ["Nb", "8e", 0.25, 0.0043, 0.25], ["Te", "8f", 0, 0.1781, 0.1307], ["Te", "8f", 0, 0.1922, 0.3936], ["O", "8e", 0.25, 0.2793, 0.25], ["O", "8f", 0, 0.0153, 0.5645], ["O", "8f", 0, 0.0289, 0.2703], ["O", "8f", 0, 0.0707, 0.0555], ["O", "16g", 0.1858, 0.0403, 0.1605], ["O", "16g", 0.1902, 0.2424, 0.9432]], "relaxed_in": "r²SCAN", "starting_structure": "a calculated one from the Materials Project"}, "values": {"conductivity_W_per_m_K": null}, "ground_state": {"method": "r²SCAN", "program": "our DFT code", "energy_above_hull_meV_per_atom": 0, "magnetic_order": "none"}, "notes_on_the_results": {"notes": ["No conductivity was calculated, since the Boltzmann equation needs every phonon to be real.", "There are imaginary modes at 4 of the 6 wavevectors that were calculated. The lowest calculated mode is 72i cm⁻¹ at Γ. It has 66% of its kinetic energy on Nb and 30% on O, and moves the atoms mostly along a. So the crystal would distort at 0 K, unless zero-point motion prevents it. Heat can make such a structure stable, which harmonic phonons can't show."]}, "run_times": {"this_property": ["Our DFT code, r²SCAN single point, 181 runs: from 25 s (48 atoms, 64 k-points) to 2.6 min (96 atoms, 32 k-points) on 16 vCPUs (AMD EPYC), summing to 4.5 h.", "Our DFT code, r²SCAN DFPT permittivity and Born charges with their ground state (48 atoms, 16 k-points, further k-points of its own for the field's response): 42 s on 16 vCPUs (AMD EPYC).", "phonopy, phonon spectrum and thermal properties from given force constants (48 atoms): 14 s on 4 vCPUs (AMD EPYC).", "phonopy, phonon density of states from given force constants (48 atoms): 5 s on 4 vCPUs (AMD EPYC).", "Together these used 72 vCPU-hours."]}}